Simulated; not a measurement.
{"formula": "Li5AlO4", "space_group": "Pbca", "property": "point defect", "of": {"defect": "interstitial Li"}, "method": {"name": "r²SCAN supercell at one k-point, searched from several starting structures in PBEsol, corrected for its size, and set against HSE06's band edges", "program": "VASP 6.6.1, with our DFT code for the band edges and the permittivity, and pydefect 0.10.1 for the correction"}, "notes": ["Charges from +1 to −1 were calculated, in a supercell of 80 atoms whose images lie 8.9 Å apart. There, at one mean-value k-point, away from Γ, VASP relaxed seven defect structures with PBEsol, and then, with r²SCAN, the best at each charge that the defect held. A relaxation stops, often at its first step in the second functional, once it is predicted to gain under 4 meV more in the first or 8 meV in the second, and that gain is counted. One that runs out of steps may have up to 50 meV left. The size correction (after Kumagai and Oba) uses a static permittivity of 6.5 to 7.0 by axis.", "Only its likeliest places were calculated, so a lower one may have been missed. Only the nearest neighbours are listed, so longer bonds may be left out. HSE06 often makes so wide a gap too narrow, by a few tenths of an eV or, in the widest, by over 2 eV, so levels may lie further from one edge or both than is given, and one just inside the true gap may be missed. The edges' error also passes into the formation energies of charged states, and of those with a shallow or localised carrier.", "The remaining notes are on the crystal's structure and ground state.", "The gap in r²SCAN is typically 20 to 30% too narrow, by our tests."], "caution": "Some of these results are doubtful; see the notes after them.", "values": {"host_band_gap_eV": 6.63, "stable_charges": [1, 0], "further_charges_may_be_stable": true, "transition_levels": [{"charges": "+1/0", "above_valence_band_eV": null, "below_conduction_band_eV": null}], "formation_energy_with_fermi_level_at_valence_band_top_eV": {"+1": -3.93, "0": null}, "formation_energy_with_fermi_level_in_mid_gap_eV": -0.62, "growth_for_these_energies": {"favours_the_defect": "most", "chemical_potentials_from_elements_at_0_K_eV": {"Li": -0.07}, "in_equilibrium_with": ["solid Li₂O from the Materials Project", "solid Li₃Al₂ from the Materials Project"]}, "opposite_growth": {"chemical_potentials_from_elements_at_0_K_eV": {"Li": -2.47}, "in_equilibrium_with": ["O₂ gas at 1000 K and 1 bar", "solid LiAlO₂ from the Materials Project"], "adds_to_formation_energy_eV": 2.4}}, "structure": {"cell": {"a": 8.909, "b": 9.066, "c": 9.032}, "sites": [["Li", "8c", 0.0992, 0.1445, 0.1269], ["Li", "8c", 0.1026, 0.6589, 0.8816], ["Li", "8c", 0.1315, 0.621, 0.1466], ["Li", "8c", 0.1384, 0.1018, 0.3856], ["Li", "8c", 0.1669, 0.6196, 0.6058], ["Al", "8c", 0.1162, 0.123, 0.8559], ["O", "8c", 0.0005, 0.2425, 0.9632], ["O", "8c", 0.0061, 0.5104, 0.7474], ["O", "8c", 0.2321, 0.243, 0.7519], ["O", "8c", 0.2387, 0.038, 0.9855]], "relaxed_in": "r²SCAN", "starting_structure": "a calculated one from the Materials Project"}, "ground_state": {"method": "r²SCAN", "program": "our DFT code", "energy_above_hull_meV_per_atom": 0, "magnetic_order": "none"}, "notes_on_the_results": {"notes": ["Aligned by the mean electrostatic potential, HSE06's valence-band top lies 0.83 eV below r²SCAN's, and its conduction-band bottom 0.18 eV above r²SCAN's, whose gap is 5.62 eV with the supercell's settings. Unless it is said below, a deep level stays put while those edges move, so its depth changes by that edge's shift.", "The level (+1/0) isn't settled: at a charge of 0, the search for a trapped electron found only one that has at most a quarter of its orbital on any one atom, and whose depth this method can't give. Such a carrier can still be a small polaron that one atom shares with its neighbours. By r²SCAN or r²SCAN+rVV10, with the self-interaction taken out, most that we examined had over two thirds of their orbital on seven atoms. It isn't known whether the defect can turn negative.", "At a charge of +1, it has 4 O at 1.90 to 2.00 Å and 5 Li at 2.18 to 2.30 Å.", "From its element at 0 K, whatever else that would form, it costs 0.07 eV less.", "These further numbers aren't settled. A state at a charge of 0 isn't counted, since a carrier might trap itself more deeply. If it is counted, then by r²SCAN's own states, at +1, 0 and −1, (+1/0) lies 0.63 eV inside the conduction band. At a charge of 0 the search for a trapped electron found one that is bound by 0.99 eV, but only 16% of it lies on its leading atom. The distortion that traps the electron costs 1.90 eV, so that its light would peak at 3.73 eV.", "These numbers aren't settled, and are only for information. With the Fermi level at the valence-band top, the formation energy came out at 2.52 eV or less at a charge of 0. A bound isn't a run's energy, but that of the next charge with a weakly bound carrier added.", "With the Fermi level at the valence-band top, the formation energy is 10.92 eV at a charge of −1. By these runs that charge is never stable, and in a larger cell the defect may not keep it.", "O₂ is taken as no richer than at 1000 K and 1 bar, and all else is at 0 K. With the Fermi level less than 3.93 eV above the valence-band top its energy is below zero, so it would form until it had pushed the Fermi level back."], "on_the_method": {"known_error": "This sort of defect wasn't checked systematically, but donors' levels deeper than 0.1 eV were 0.4 eV from measured ones on average, and anion vacancies' 0.6 eV; formation energies were 0.5 eV off for Schottky and Frenkel pairs, nearly all in halides, and a like calculation of neutral oxygen vacancies was 0.8 eV off."}}, "run_times": {"this_property": ["Our DFT code, r²SCAN single point (80 atoms, 3×3×3 k-mesh): 9 s on 16 vCPUs (AMD EPYC).", "Our DFT code, HSE06 single point (80 atoms, 8 k-points): 1.8 min on 32 vCPUs (AMD EPYC).", "Our DFT code, r²SCAN single point with band energies (80 atoms, 36 k-points, bands at 4 k-points): 13 s on 16 vCPUs (AMD EPYC).", "Our DFT code, r²SCAN DFPT Γ-point phonons, permittivity and Born charges with their ground state (80 atoms, 3×3×3 k-mesh, further k-points of its own for the field's response): 3.8 min on 16 vCPUs (AMD EPYC).", "pydefect, finite-size charge corrections, 10 runs: 2 to 4 s each on 4 vCPUs (Intel Xeon), summing to 27 s.", "Its runs, timed or not, include those on the perfect crystal, and any on an element, but not those behind its hull of competing phases."]}}